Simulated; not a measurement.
{"formula": "ZnH4C4O4", "space_group": "C2/c", "property": "relaxed structure and formation energy", "method": {"name": "r²SCAN", "program": "dft", "known_error": "On compounds other than oxides and halides in our tests, it missed measured formation enthalpies by 0.06 eV per atom and volumes by 1.6% on average. Its competing phases and elements may have used one too. Put on one zero, their energies agreed within 0.13 meV per atom in nine of ten, but about one magnetic run in fifty ended in another state."}, "notes": ["The hull is built from a list of measured and predicted phases of these elements, in the same method. Most of those were relaxed by a learned potential and then loosely by DFT, which in a few left the potential's cell as it was.", "The formation energy leaves out zero-point energy, which matters with so much hydrogen.", "An organic compound can lie far above the hull and still keep, since its bonds change only over high barriers.", "A label such as H1 counts that element's sites, in the structure's order.", "The formation energy is relative to hcp Zn, H₂ molecules, graphite and O₂ molecules.", "Another structure of this formula may hold other molecules, as an isomer does, and then isn't a form of the same compound.", "The gap in r²SCAN is typically 20 to 30% too narrow, by our tests."], "structure": {"cell": {"a": 7.09, "b": 6.622, "c": 11.725, "beta": 102.52}, "sites": [["Zn", "4e", 0, 0.0177, 0.25], ["H", "8f", 0.1194, 0.3564, 0.5914], ["H", "8f", 0.2145, 0.4969, 0.4932], ["C", "8f", 0.0985, 0.4966, 0.5412], ["C", "8f", 0.1338, 0.3322, 0.1278], ["O", "8f", 0.0071, 0.1955, 0.1185], ["O", "8f", 0.2133, 0.1728, 0.7929]], "relaxed_in": "r²SCAN", "before_relaxation": {"source": "a measured one from the Crystallography Open Database", "space_group": "C2/c", "cell": {"a": 6.922, "b": 6.787, "c": 11.267, "beta": 99.28}, "sites": [["Zn", "4e", 0, 0.0171, 0.25], ["H", "8f", 0.108, 0.366, 0.59], ["H", "8f", 0.193, 0.48, 0.503], ["C", "8f", 0.0987, 0.4944, 0.5418], ["C", "8f", 0.1366, 0.3332, 0.1255], ["O", "8f", 0.0147, 0.1926, 0.1139], ["O", "8f", 0.2134, 0.1709, 0.7933]]}}, "values": {"formation_energy_eV_per_atom": -0.809, "energy_above_hull_meV_per_atom": 104, "cohesive_energy_eV_per_atom": 4.86, "band_gap_eV": 5.5, "gap_is_direct": false, "least_direct_gap_eV": 5.6, "density_g_per_cm3": 2.24, "volume_Å3_per_atom": 10.34, "magnetic_order": "none", "dimensions_of_bonding": 3, "is_polar": false, "nearest_neighbours_Å": {"H–C": 1.09, "C–O": 1.26, "Zn–O": 1.95}, "neighbours": {"Zn": "4 O at 1.95 Å [ZnO₄ tetrahedron, angles 99 to 116°]", "H1 and H2": "1 C at 1.09 Å", "C1": "2 H at 1.09 Å (104° apart) and 2 C at 1.51 and 1.52 Å (C–C–C 114°)", "C2": "2 O at 1.26 and 1.27 Å (122° apart) and 1 C at 1.51 Å", "O1 and O2": "1 C at 1.26 to 1.27 Å and 1 Zn at 1.95 Å (C–O–Zn 120 to 132°)"}, "lowest_mixture_of_other_formulas": [{"formula": "H2O", "space_group": "Cmc2_1", "share_of_atoms": 0.346, "formation_energy_eV_per_atom": -1.045, "structure_is_from": "the Materials Project"}, {"formula": "Zn7(CO3)2(OH)10", "space_group": "C2/c", "share_of_atoms": 0.269, "formation_energy_eV_per_atom": -1.372, "structure_is_from": "the Materials Project"}, {"formula": "C", "share_of_atoms": 0.269}, {"formula": "ZnCO3", "space_group": "R-3c", "share_of_atoms": 0.115, "formation_energy_eV_per_atom": -1.574, "structure_is_from": "the Materials Project"}], "energy_above_that_mixture_meV_per_atom": 104}, "measured": ["Measured at 125 K: a = 6.922 Å, b = 6.787 Å, c = 11.267 Å and β = 99.28° (Bowden et al., Dalton Transactions, 2003; COD 7012469). The relaxed volume is 2.9% larger. In the measured cell, the relaxed fractional coordinates put every atom but H within 0.09 Å of its measured place, and every H within 0.23 Å. A measured place of H is often rough, above all where it was found with X-rays, which hardly see H and put it too near the atom that it is bonded to.", "Measured: volume 10.05 Å³/atom (125 K, diffraction)."], "notes_on_the_results": {"notes": ["DFT reaches this structure both by itself and after a learned potential has taken the relaxation's first steps. No distortion of lower symmetry was looked for, except any that an order of spins or orbitals brings, so the crystal may be unstable against one.", "Another structure of this formula, a measured one (COD 7012468) in space group C2, lies 2 meV per atom below the crystal, which counts as a tie, and its volume is about 2% larger.", "No moments survive from a start with parallel spins.", "The band gap is indirect, from the zone-boundary point k = (1, 0, 0) to a point near k = (0, 0.22, 0). The least direct gap lies at a point near k = (0, 0.22, 0). Here k is in the reciprocal axes of the conventional cell."]}, "run_times": {"relaxation_and_ground_state": ["r²SCAN single point, 3 runs (26 atoms): from 8 s (48 k-points, spin-polarised) to 9 s (147 k-points) on 16 vCPUs (AMD EPYC), summing to 26 s.", "r²SCAN relaxation, 2 runs (26 atoms): 9 s (24 k-points, 7 steps) and 17 s (48 k-points, 14 steps) on 16 vCPUs (AMD EPYC).", "r²SCAN single point with band energies, 2 runs (26 atoms, 48 k-points): 6 s (bands at 24 k-points) and 10 s (bands at 106 k-points) on 16 vCPUs (AMD EPYC).", "Together these used 18 vCPU-minutes."]}}